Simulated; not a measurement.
{"material": "amorphous Zr₃₇La₃₁Al₂₅Nb₇ oxide", "nominal_atomic_percent": {"Al": 9.07, "La": 11.25, "Nb": 2.54, "O": 63.7, "Zr": 13.43}, "how_its_cells_were_made": "The learned potential PET-MAD-S 1.6 cooled 6 melts of about 99 atoms (starting temperature 3800 to 4500 K) at 84 to 98 K/ps, with its pressure corrected to DFT's, to 45% of their starting temperature, and then to 300 K in a few ps. VASP, in r²SCAN+rVV10 without spin, then relaxed each glass's atoms and volume at 0 K. Springs kept the hot anions from pairing. So fast a quench leaves more disorder than a real glass has, and the composition may really crystallise or unmix.", "cell": "Number 2 of 6. One cell's values scatter about the glass's.", "atoms_in_the_cell": {"Al": 9, "La": 12, "Nb": 3, "O": 65, "Zr": 13}, "structure": {"method": "A learned potential's quench, last relaxed in r²SCAN+rVV10 by our DFT code.", "cubic_cell_side_angstrom": 11.156, "positions_angstrom": {"Al": [[3.47, 8.35, 4.69], [0.79, 10.9, 10.32], [3.4, 0.88, 8.69], [9.06, 3.22, 0.62], [4.18, 5.13, 4.16], [11.04, 5.43, 0.34], [1.32, 6.31, 5.37], [5.93, 1.78, 1.95], [8.71, 1.93, 7.03]], "La": [[4.07, 7.05, 1.35], [4.4, 10.31, 11.0], [6.53, 7.3, 5.39], [8.56, 2.08, 3.79], [9.82, 6.78, 3.12], [10.06, 5.08, 7.16], [5.85, 10.94, 6.47], [3.46, 3.21, 0.55], [8.81, 11.07, 0.02], [6.09, 3.82, 6.64], [7.68, 7.6, 0.46], [0.61, 8.65, 7.58]], "Nb": [[6.4, 2.02, 9.83], [2.91, 2.89, 6.59], [8.4, 7.95, 8.32]], "O": [[1.26, 2.2, 0.06], [8.11, 2.33, 10.6], [4.49, 8.76, 6.04], [1.92, 1.88, 8.15], [5.62, 8.94, 1.67], [7.17, 1.66, 8.03], [4.38, 10.42, 8.42], [2.72, 1.11, 5.36], [0.36, 9.24, 9.86], [3.26, 4.37, 7.66], [4.38, 1.74, 7.28], [2.43, 5.34, 4.45], [4.34, 4.78, 2.4], [6.1, 5.83, 0.65], [8.39, 9.03, 9.9], [4.4, 1.71, 9.96], [2.67, 8.68, 0.55], [4.3, 7.03, 3.9], [11.0, 5.51, 4.76], [5.33, 11.07, 4.13], [7.86, 0.67, 5.69], [6.52, 0.22, 10.45], [5.95, 5.14, 4.6], [5.23, 6.34, 7.76], [8.16, 6.5, 6.76], [10.05, 6.88, 0.67], [10.18, 11.13, 3.91], [9.75, 2.94, 8.15], [2.44, 11.1, 9.9], [0.79, 4.45, 8.87], [7.47, 6.61, 2.96], [6.69, 8.76, 7.53], [1.1, 6.27, 7.07], [6.1, 3.87, 9.04], [2.72, 7.74, 8.5], [10.14, 1.04, 6.4], [7.52, 9.37, 4.69], [9.74, 1.79, 1.42], [7.58, 6.53, 9.47], [3.0, 9.64, 3.62], [6.37, 2.85, 3.26], [4.07, 3.56, 5.22], [0.56, 8.13, 2.4], [7.24, 0.62, 2.08], [10.93, 2.47, 3.67], [3.73, 5.3, 10.35], [1.79, 7.97, 5.09], [10.28, 4.01, 10.83], [0.38, 4.98, 2.0], [1.17, 3.15, 5.76], [10.63, 0.7, 9.7], [10.11, 7.11, 8.45], [0.35, 10.7, 0.88], [1.38, 0.28, 3.3], [8.28, 3.34, 5.95], [5.87, 2.91, 0.59], [4.33, 1.01, 1.77], [0.66, 10.32, 5.81], [8.43, 9.39, 1.79], [1.24, 6.34, 10.78], [5.15, 7.94, 10.12], [8.43, 4.14, 1.96], [2.18, 2.66, 2.6], [9.42, 9.37, 7.32], [10.23, 8.52, 4.64]], "Zr": [[6.54, 4.81, 2.46], [4.63, 8.33, 8.17], [0.75, 8.22, 0.37], [0.74, 9.49, 3.86], [6.83, 9.96, 2.87], [0.57, 1.15, 5.21], [5.7, 5.73, 9.67], [3.47, 0.48, 3.61], [0.18, 2.6, 9.34], [1.06, 4.04, 3.6], [9.3, 10.24, 5.52], [0.52, 1.41, 1.79], [2.28, 5.75, 8.87]]}}, "density": {"method": "The volume that VASP's r²SCAN+rVV10 gave after the learned potential's quench.", "known_error": "It was 4% from the measured density (root mean square) in 45 oxide glasses and dense films.", "g_per_cm3": 5.28}, "thermal_conductivity": {"method": "Calculated by the harmonic theory of Allen and Feldman, in r²SCAN+rVV10 without spin, by our plane-wave PAW DFT code. That relaxed the cell's atoms again at its volume, to 0.003 eV/Å, and found its force constants by perturbation theory, at 500 eV and Γ. They were interpolated to 4×4×4 wavevectors, with the long-ranged forces of the Born charges. A mode's diffusivity sums its couplings to the others by the heat flux, and we gave that sum's delta function a Gaussian's standard deviation of 1.1 meV, which is four spacings of the lower half of the modes. The modes have Bose–Einstein statistics, and the structure is frozen at every temperature. Anharmonicity, the long free paths of sound waves, any electrons' heat and a film's interfaces are left out.", "known_error": "It usually reads low, and it failed its check on films. For about 55 bulk oxide glasses at room temperature, it gave a median 0.8 of the measured value, and 0.65 to 1.1 for eight in ten. About a quarter of those were measured as diffusivities, which we multiplied by our own heat capacities. For 19 oxide and nitride films the median was 0.8 too, but that range was 0.5 to 1.6, and it predicted the changes between one laboratory's films no better than assuming none. In–Zn and In–Ga–Zn oxides read 0.45 to 0.75, and no oxide of Hf or Zr could be checked. Other temperatures are nearly unchecked, and the cold values can be much lower still, as Si₃N₄'s was at 100 K.", "at_300_k_w_per_m_k": 0.823, "along_x_y_and_z_at_300_k_w_per_m_k": [0.833, 0.865, 0.77], "by_temperature_w_per_m_k": {"100 K": 0.397, "150 K": 0.562, "200 K": 0.68, "250 K": 0.764, "300 K": 0.823, "400 K": 0.895, "500 K": 0.935, "600 K": 0.959}}, "dielectric_response": {"method": "Perturbation theory in r²SCAN+rVV10 by our DFT code, on a shifted 2×2×2 mesh, with the ions' part from the harmonic modes at Γ. One soft mode can dominate that part in a cell.", "known_error": "These weren't themselves checked against measurements. In 356 oxide cells both constants were a median 2% above those of a method in VASP, whose static constant erred by about 25% against measured oxides. That one was 1.6 to 1.8 times too high for five of nine films with much La or Zr, and only 0.4 to 0.6 of the four highest measured constants, those of Nb₂O₅, SrTa₂O₆, LaLuO₃ and a bismuth borate.", "electronic_dielectric_constant": 4.12, "static_dielectric_constant": 20.0, "mean_born_charges_e": {"Al": 2.87, "La": 4.17, "Nb": 6.21, "O": -2.45, "Zr": 4.98}}, "run_times": ["r²SCAN+rVV10 relaxation, perturbation theory with a field and Allen–Feldman sums in our DFT code (102 atoms): 610 s on 16 vCPUs (AMD EPYC)."]}